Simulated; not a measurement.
{"formula": "MgPd5P", "space_group": "P4/mmm", "property": "electron–phonon coupling and superconductivity", "method": {"name": "Harmonic phonons and their coupling to the electrons by linear response in r²SCAN, without spin–orbit coupling, and then the isotropic Eliashberg equations, with an assumed μ* of 0.13, the conventional value (arXiv:cond-mat/9604124), which we take at the phonons' root mean square energy", "program": "dft", "known_error": "In our tests on 39 superconductors it gave 0.3 to 5.5 times the measured transition temperature, and typically 1.3 times, on 20 its λ was typically 1.5 times the value inferred from experiment, and a few metals that hardly superconduct, or don't, got transitions of up to 12 K."}, "notes": ["The mesh of phonons stands for a supercell 12 Å wide. The electrons' smearing of 0.4 eV, with which the phonons were calculated, can hide a weak charge-density wave. For the sums over the Fermi surface, the phonons and their coupling were interpolated onto a much denser mesh.", "A transition temperature of zero means that none was found down to 0.1 K."], "values": {"electron_phonon_coupling_lambda": 0.18, "lambda_by_the_element_that_moves": {"Mg": 0.01, "Pd": 0.14, "P": 0.03}, "three_lowest_branches_share_of_lambda_percent": 32, "most_strongly_coupled_share_of_the_zone_that_gives_half_of_lambda_percent": 43, "superconducting_temperature_K": 0.0, "superconducting_temperature_at_other_mu_star_K": {"0.10": 0, "0.16": 0}, "superconducting_temperature_anisotropic_K": 0.0, "sommerfeld_coefficient_with_phonon_enhancement_mJ_per_K2_per_mol_of_formula_units": 4.9, "states_of_both_spins_at_fermi_level_per_eV_per_atom": 0.25, "plasma_energy_eV": 4.2, "root_mean_square_fermi_speed_1e6_m_per_s": 0.63, "coupling_weighted_logarithmic_mean_phonon_energy_meV": 16, "coupling_weighted_root_mean_square_phonon_energy_meV": 22, "lambda_times_mean_square_phonon_energy_meV2": 83, "phonon_energy_below_which_half_of_lambda_lies_meV": 16, "highest_phonon_energy_meV": 42}, "structure": {"cell": {"a": 3.907, "c": 6.91}, "sites": [["Mg", "1a", 0, 0, 0], ["Pd", "1c", 0.5, 0.5, 0], ["Pd", "4i", 0, 0.5, 0.2962], ["P", "1d", 0.5, 0.5, 0.5]], "relaxed_in": "r²SCAN", "starting_structure": "a calculated one from the Materials Project"}, "ground_state": {"method": "r²SCAN", "program": "dft", "energy_above_hull_meV_per_atom": 0, "magnetic_order": "none"}, "notes_on_the_results": {"notes": ["With an eighth of the points on the mesh for the Fermi surface, λ comes out 10% lower. That is usually mostly the coarser mesh's own error, and no error bar. The full mesh's density of states is within 3% of the converged one. The phonons' own mesh wasn't refined. At q = (0.5, 0, 0), q = (0.5, 0, 0.5), q = (0.5, 0.5, 0) and q = (0.5, 0.5, 0.5) in the reciprocal axes of the cell that is given, where a distortion would double the primitive cell, the phonons are merely interpolated, so an instability there could be missed."]}, "run_times": {"this_property": ["r²SCAN single point, 2 runs (7 atoms): 6 s (96 k-points) and 14 s (810 k-points) on 4 vCPUs (AMD EPYC).", "r²SCAN relaxation (7 atoms, 384 k-points, 2 steps): 12 s on 4 vCPUs (AMD EPYC).", "r²SCAN DFPT electron–phonon coupling with its ground state, Boltzmann resistivity and Eliashberg equations (7 atoms, 486 k-points, 18-point q-mesh, 9,216-point fine k- and q-mesh): 45 min on 60 vCPUs (Intel Xeon).", "Together these used 45 vCPU-hours."]}}